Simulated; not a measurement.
{"formula": "Y6FeGe2", "space_group": "P-62m", "property": "plasma frequency and Fermi velocity", "method": {"name": "r²SCAN", "program": "The DFT code and BoltzTraP2 26.3.1", "known_error": "In our tests on 28 metals, its plasma frequencies missed the measured ones by 13% in the median and were mostly too high, most of all in the magnets Fe and FeSn, at 1.7 and 2.6 times the measured."}, "notes": ["BoltzTraP2 interpolated the bands from 1232 irreducible k-points. The sums over the Fermi surface are at 300 K, without spin–orbit coupling. The plasma frequency is Drude's, unscreened. All electrons are taken to have one mean free path λ, which isn't calculated. Correlations that make electrons heavier are left out.", "These are the figures of the magnetic order that is given, and can change much with that order.", "The remaining notes are on the crystal's structure and ground state.", "r²SCAN puts the magnetic metals Cr, Fe and Co too low in energy beside many of their compounds, so one that has been made can seem unstable, most of all where that element is among its competing phases.", "r²SCAN can give a metal moments that are too large, or that the real one lacks, and can choose the wrong order."], "structure": {"cell": {"a": 7.867, "c": 4.309}, "sites": [["Y", "3f", 0.4124, 0, 0], ["Y", "3g", 0.7515, 0, 0.5], ["Fe", "1a", 0, 0, 0], ["Ge", "2d", "1/3", "2/3", 0.5]], "relaxed_in": "r²SCAN", "starting_structure": "a calculated one from the Alexandria database"}, "values": {"plasma_frequency_eV": 1.59, "rms_fermi_velocity_1e5_m_per_s": 2.31, "resistivity_times_mean_free_path_1e-16_ohm_m2": 47.4, "lowest_plasma_frequency_eV": 1.46, "highest_plasma_frequency_eV": 1.82, "resistivity_times_mean_free_path_along_best_axis_1e-16_ohm_m2": 37.5, "resistivity_times_mean_free_path_along_worst_axis_1e-16_ohm_m2": 54.7, "spin_polarisation_of_current_percent": 24}, "ground_state": {"method": "r²SCAN", "program": "dft", "energy_above_hull_meV_per_atom": 65, "magnetic_order": "ferrimagnetic"}, "notes_on_the_results": {"notes": ["The plasma frequency is 1.46 eV in the ab plane and 1.82 along c, with a root mean square of 1.59.", "The resistivity times λ is 54.7 × 10⁻¹⁶ Ω m² in the ab plane and 37.5 along c, with a harmonic mean of 47.4.", "The mean plasma frequency is 1.25 eV for the majority spin and 0.98 eV for the minority spin, which add in squares. In these sums the two spins have 0.35 and 0.11 states per eV and atom, with root-mean-square velocities of 2.09 and 2.90 × 10⁵ m/s. With one relaxation time, the current's spin polarisation is 24%, in favour of the majority spin."]}, "run_times": {"this_property": ["r²SCAN single point with band energies, 10 runs (9 atoms, 576 k-points, spin-polarised): from 30 s (bands at 42 k-points) to 80 s (bands at 616 k-points) on 16 vCPUs (AMD EPYC), summing to 8.2 min.", "BoltzTraP2, band interpolation and Boltzmann transport, 5 runs (9 atoms): from 5 s (12 bands, 42 irreducible k-points) to 20 s (11 bands, 1,232 irreducible k-points) on 4 vCPUs (AMD EPYC), summing to 43 s.", "Together these used 2.2 vCPU-hours."]}}